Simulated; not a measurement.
{"formula": "Ba3(PSe4)(PO4)", "space_group": "P-1", "property": "spin–orbit splittings at the band edges", "method": {"name": "r²SCAN with spin–orbit coupling", "program": "dft", "known_error": "In our tests on 11 semiconductors with no atom heavier than tellurium, r²SCAN's split-off energies were typically 5% under the measured ones (in Carrier and Wei, arXiv:cond-mat/0403409), while its gaps are usually too narrow, and its spin splittings have had only one test against measurement (Sakano et al., arXiv:1205.3005)."}, "notes": ["The bands, and so the gap, were made self-consistent with spin–orbit coupling, with no atom moved.", "The crystal has an inversion, which with time reversal keeps every level twofold, so no band's spins are split.", "Coordinates of k are in the reciprocal axes of the conventional cell.", "The remaining notes are on the crystal's structure and ground state.", "The gap in r²SCAN is typically 20 to 30% too narrow, by our tests."], "values": {"r²SCAN_gap_without_the_coupling_eV": 1.77, "r²SCAN_gap_with_the_coupling_eV": 1.76, "valence_top_at": "zone-boundary point k = (0.5, 0, 0.5)", "conduction_bottom_at": "zone-boundary point k = (0.5, 0, 0)", "valence_spin_splitting_meV": 0, "valence_spin_splitting_coefficient_α_eV_Å": 0, "conduction_spin_splitting_meV": 0, "conduction_spin_splitting_coefficient_α_eV_Å": 0}, "structure": {"cell": {"a": 6.839, "b": 7.162, "c": 12.752, "alpha": 82.31, "beta": 78.7, "gamma": 80.82}, "sites": [["Ba", "2i", 0.0406, 0.1849, 0.351], ["Ba", "2i", 0.2914, 0.729, 0.1129], ["Ba", "2i", 0.3534, 0.3171, 0.623], ["P", "2i", 0.1395, 0.6951, 0.3859], ["P", "2i", 0.3939, 0.8032, 0.8077], ["O", "2i", 0.0474, 0.1729, 0.5624], ["O", "2i", 0.0697, 0.5594, 0.321], ["O", "2i", 0.2542, 0.5946, 0.4745], ["O", "2i", 0.2799, 0.8202, 0.3055], ["Se", "2i", 0.1996, 0.0564, 0.8663], ["Se", "2i", 0.2461, 0.5466, 0.8578], ["Se", "2i", 0.3418, 0.2337, 0.1119], ["Se", "2i", 0.466, 0.837, 0.6306]], "relaxed_in": "r²SCAN", "starting_structure": "a calculated one from the Materials Project"}, "ground_state": {"method": "r²SCAN", "program": "dft", "energy_above_hull_meV_per_atom": 0, "magnetic_order": "none"}, "notes_on_the_results": {"notes": ["Without the coupling, neither edge is a threefold level that lies clear of the other bands, so no split-off energy is given."]}, "run_times": {"this_property": ["r²SCAN+SOC single point with band energies (26 atoms, 24 k-points, with a search for the band edges): 29 min on 16 vCPUs (AMD EPYC)."]}}